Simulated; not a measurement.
{"formula": "Zr8O3N", "space_group": "C2/m", "property": "surface energy and work function", "of": {"face": "(0 0 1)", "terminations": ["2 O, with 2 Zr at 0.96 Å beneath it as cut", "2 Zr, with 2 Zr at 0.94 Å and ON at 1.88 Å beneath it as cut"]}, "method": {"name": "r²SCAN on a slab", "program": "dft", "known_error": "In our r²SCAN tests, work functions were 0.2 eV too low on average and up to 0.7 (37 faces of 16 crystals), and five elements' mean surface energies within 21% of measurement; compounds' are untested."}, "notes": ["The surface stress is rough: in our test on one face of a metal, it went from 0.8 to 1.9 N/m with the mesh and the thickness.", "The cut breaks 35.2 Zr–Zr (3.14 to 3.33 Å) and 17.6 Zr–O (2.31 to 2.33 Å) bonds per nm², for the two new faces together.", "The slab's two sides differ, so its energy and stress are their means, and any pair of numbers is in the order of the terminations.", "The slab is bare and stoichiometric. A learned potential (PET-OMat) chose its cut and starting positions, from which r²SCAN relaxed it, with its middle held. A reconstruction may have been missed, and no other thickness was tried."], "structure": {"cell": {"a": 10.375, "b": 6.577, "c": 7.695, "beta": 132.32}, "sites": [["Zr", "4i", 0.2101, 0, 0.672], ["Zr", "4i", 0.2961, 0, 0.3331], ["Zr", "8j", 0.043, 0.2539, 0.8349], ["O", "2a", 0, 0, 0], ["O", "4f", 0.25, 0.25, 0.5], ["N", "2b", 0, 0.5, 0]], "relaxed_in": "r²SCAN", "starting_structure": "a calculated one from the Alexandria database", "slab": {"atoms": 24, "thickness_A": 11.4, "surface_cell": {"a": 6.14, "b": 6.14, "gamma": 115.3}}}, "values": {"mean_surface_energy_J_per_m2": 1.88, "work_function_eV": [3.96, 3.36], "mean_tensile_surface_stress_averaged_over_directions_N_per_m": 0.4, "outer_atoms_move_out_from_slab_middle_A": [{"O": -0.26}, {"Zr": -0.07}]}, "ground_state": {"method": "r²SCAN", "program": "dft", "energy_above_hull_meV_per_atom": 56, "magnetic_order": "none"}, "notes_on_the_results": {"notes": ["Another cut of this face gives 1.81 J/m²."]}, "run_times": {"this_property": ["The learned potential PET-OMat, first guess at the structure, which DFT may not use (12 atoms): 32 s on 4 vCPUs (AMD EPYC).", "The learned potential PET-OMat, screening and relaxations of candidate slabs, 3 runs (at most 112 atoms): from 69 s (1 face) to 6.2 min (14 faces) on 16 vCPUs (AMD EPYC), summing to 8.6 min.", "r²SCAN relaxation in a fixed cell (36 atoms, 36 k-points, cell with vacuum, 6 steps): 6 s on one H100 GPU.", "r²SCAN relaxation in a fixed cell, 4 runs (cell with vacuum): from 33 s (24 atoms, 36 k-points, 8 steps) to 2.1 min (72 atoms, 18 k-points, 6 steps) on 16 vCPUs (AMD EPYC), summing to 4.9 min.", "r²SCAN single point, 7 runs: from 21 s (12 atoms, 972 k-points) to 2.6 min (72 atoms, 45 k-points, cell with vacuum) on 16 vCPUs (AMD EPYC), summing to 9.1 min.", "r²SCAN single point, 2 runs (12 atoms, 1,053 k-points): 1.8 to 3.0 min each on 4 vCPUs.", "Together these used 6.4 vCPU-hours and 6 s of an H100.", "These runs were for 5 cuts of its faces together."]}}